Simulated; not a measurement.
{"formula": "Ba2MgZn2", "space_group": "C2/c", "property": "relaxed structure and formation energy", "method": {"name": "r²SCAN", "program": "dft", "known_error": "On alloys and other crystals with few anions or none in our tests, it missed measured formation enthalpies by 0.05 eV per atom and volumes by 1.5% on average. Its competing phases and elements may have used any of our builds. Put on one zero, their energies agreed within 0.13 meV per atom in nine of ten, but about one magnetic run in fifty ended in another state."}, "notes": ["A learned potential took the relaxation's first steps, and DFT finished it. No distortion of lower symmetry was looked for, except any that an order of spins or orbitals brings, so the crystal may be unstable against one.", "The hull is built from a list of measured and predicted phases of these elements, in the same method. Most of those were relaxed by a learned potential and then loosely by DFT, which in a few left the potential's cell as it was.", "The states at the Fermi level are averaged over about 0.1 eV.", "The formation energy is relative to bcc Ba, hcp Mg and hcp Zn.", "Our list of phases has no other structure of this formula, so none was compared."], "values": {"formation_energy_eV_per_atom": -0.139, "energy_above_hull_meV_per_atom": 36, "cohesive_energy_eV_per_atom": 1.88, "band_gap_eV": 0.0, "states_at_fermi_level_per_eV_per_atom": 0.98, "unenhanced_sommerfeld_coefficient_mJ_per_K2_per_mol_of_atoms": 2.3, "density_g_per_cm3": 4.38, "volume_Å3_per_atom": 32.6, "magnetic_order": "none", "dimensions_of_bonding": 3, "is_polar": false, "nearest_neighbours_Å": {"Zn–Zn": 2.57, "Mg–Zn": 3.09, "Ba–Zn": 3.44}, "neighbours": {"Ba": "6 Zn at 3.44 to 3.58 Å, 4 Mg at 3.68 to 4.06 Å and 5 Ba (1 at 4.11, 2 at 4.18 and 2 at 4.23 Å)", "Mg": "4 Zn (2 at 3.09 and 2 at 3.18 Å) and 8 Ba at 3.68 to 4.06 Å", "Zn": "1 Zn at 2.57 Å, 2 Mg at 3.09 and 3.18 Å and 6 Ba at 3.44 to 3.58 Å"}, "lowest_mixture_of_other_formulas": [{"formula": "Ba2Zn3", "space_group": "Immm", "share_of_atoms": 0.625, "formation_energy_eV_per_atom": -0.215, "structure_is_from": "Alexandria"}, {"formula": "BaMg2", "space_group": "P6_3/mmc", "share_of_atoms": 0.3, "formation_energy_eV_per_atom": -0.097, "structure_is_from": "the Materials Project"}, {"formula": "Ba2Zn", "space_group": "I4/mmm", "share_of_atoms": 0.075, "formation_energy_eV_per_atom": -0.149, "structure_is_from": "the Materials Project"}], "energy_above_that_mixture_meV_per_atom": 36}, "structure": {"cell": {"a": 11.152, "b": 6.505, "c": 9.271, "beta": 104.22}, "sites": [["Ba", "8f", 0.1436, 0.1617, 0.1413], ["Mg", "4e", 0, 0.6269, 0.25], ["Zn", "8f", 0.1501, 0.3487, 0.4993]], "relaxed_in": "r²SCAN", "before_relaxation": {"source": "a calculated one from the Alexandria database", "space_group": "C2/c", "cell": {"a": 11.394, "b": 6.553, "c": 9.128, "beta": 104.16}, "sites": [["Ba", "8f", 0.1465, 0.152, 0.1441], ["Mg", "4e", 0, 0.6254, 0.25], ["Zn", "8f", 0.1441, 0.352, 0.4999]]}}, "notes_on_the_results": {"notes": ["The relaxed crystal is itself among the listed phases, one from Alexandria.", "No lower state came from starting with parallel or opposed spins."]}, "run_times": {"relaxation_and_ground_state": ["The learned potential PET-MAD, first guess at the structure, which DFT may not use (10 atoms): 13 s on 4 vCPUs (AMD EPYC).", "r²SCAN single point, 2 runs (10 atoms): 12 s (120 k-points, light settings) and 37 s (30 k-points, spin-polarised) on 4 vCPUs (AMD EPYC).", "r²SCAN single point, 9 runs: from 11 s (10 atoms, 120 k-points, spin-polarised, light settings) to 32 s (20 atoms, 60 k-points, spin-polarised, light settings) on 16 vCPUs (AMD EPYC), summing to 2.8 min.", "r²SCAN relaxation (10 atoms, 128 k-points, 5 steps): 16 s on 16 vCPUs (AMD EPYC).", "r²SCAN single point with band energies (10 atoms, 144 k-points, bands at 187 k-points): 16 s on 16 vCPUs (AMD EPYC).", "Together these used 57 vCPU-minutes."]}}